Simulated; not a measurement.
{"material": "amorphous HfSiO₄", "defect": "Ca in place of Hf", "method": "These results are calculated by density functional theory, in the hybrid HSE06 unless a key names another functional. The film is modelled by 6 periodic cells, with no surface, which were chosen from 8 for a low energy, a wide gap and few dangling bonds. First the learned potential PET-MAD-S 1.6 quenched them from the melt at about 70 K/ps, with springs to keep hot anions from pairing. r²SCAN then aged each by keeping whichever of over 100 local disturbances lowered it, and r²SCAN+rVV10 relaxed it to zero stress. Plain r²SCAN then relaxed its atoms once more. Each site is a random Hf atom of a cell. The film only relaxes about the defect, and isn't melted or annealed with it, so an impurity that was there during growth may be bonded otherwise. Our plane-wave PAW DFT code relaxed each charge at fixed volume and spin, first in r²SCAN (500 eV) from distorted starts and from the neighbouring charges' structures, and then in HSE06 (450 eV) from the best of those, at Γ. Spin–orbit coupling and zero-point motion are left out. Charged cells have Kumagai and Oba's correction, and vertical levels that of Gake et al., both in our own code, with the film's dielectric constants from perturbation theory in r²SCAN, at Γ in one to three of its cells.", "known_error": "In our tests, mostly on vacancies, H and main-group guests in oxides and nitrides, a site's thermodynamic level in HSE06 moved by 0.05 eV in VASP at the same structures (root mean square), by 0.2 in a cell four times as large, and by 0.2 with 60% more starts, which moved a mean of six sites by 0.1. Most hardly moved, and a few by 1 eV or more. Those starts moved HSE06's vertical levels by 0.4 eV, and formation energies in both HSE06 and r²SCAN by 0.2, apart from two sites in Si₃N₄. Where we compared them, HSE06's gaps of such cells lay from about 1.5 eV under measured ones (SiO₂ and AlN) to about 1 over (Nb₂O₅), so whether a level near an edge is in a real film's gap isn't settled.", "check_against_measurements": "In HSE06, eleven vertical levels in amorphous oxides were 0.9 eV from measured absorption, photoemission and detrapping energies (root mean square), which misses our bar of 0.6, though an absorption also has the attraction that these leave out. The error in a change was 1.2 eV, against 2.1 for predicting none. HSE06's thermodynamic levels in two silicate glasses failed against redox potentials in melts: under 80% of pairs were in order, and changes were worse than predicting none. A melt compensates each charge and these cells don't, and the errors follow the defect's charge, by about 1 eV for each unit.", "definitions": "A level is the Fermi level at which two relaxed charges are equal in energy, whatever barrier lies between them. A vertical level keeps the atoms of its first charge, and has no attraction between electron and hole. Each method's edges are its own highest filled and lowest empty levels of the same cell with nothing added. They can be tail states, and they and the film's own traps can lie on the miscoordinated atoms that a fast quench leaves. U is the level at which a charge gains an electron less that at which it loses one. It is given only at sites where every carrier is on or beside the defect, and the spin on the Ca changes in both steps with no bond between anions made or broken, so its mean needn't be the difference of the mean levels. A carrier counts as spread if under about half of it lies in a sphere of 15 atoms' volume. So small a cell can't hold a shallow, hydrogen-like state. A state with no unpaired electron is spin-restricted. Each method has its own state of each charge, which is the lowest that it found, except that one with a spread carrier has to be 0.7 eV lower to count, and one with a carrier trapped elsewhere 0.5 eV. Charges that weren't tried can be lower, as the film itself can trap further carriers. A bond is any contact within 0.45 Å of the covalent radii's sum that no third atom bridges at over 80°. Formation energies have the Fermi level at the method's own valence edge, and exchange atoms with fcc Ca and hcp Hf. They leave out what the glass itself gained, where undoing the defect shows a gain. If the Ca held all the change, its formal valence would be the charge plus 4.", "charges_tried": ["0", "−1", "−2"], "sites": 6, "levels": [{"charges": "0/−1", "above_valence_edge_in_hse06_ev": {"mean": 2.02, "standard_deviation": 0.29, "sites": 6}, "below_conduction_edge_in_hse06_ev": {"mean": 3.92, "standard_deviation": 0.31, "sites": 6}, "above_valence_edge_by_site_in_hse06_ev": [2.2, 1.56, 2.39, 1.9, 1.95, 2.14], "above_valence_edge_in_r2scan_ev": {"mean": 1.03, "standard_deviation": 0.33, "sites": 6}, "notes_on_hse06": ["At all 6 sites the spin changes on the atoms beside the Ca, and hardly on the Ca itself."]}, {"charges": "−1/−2", "above_valence_edge_in_hse06_ev": {"mean": 1.75, "standard_deviation": 0.41, "sites": 6}, "below_conduction_edge_in_hse06_ev": {"mean": 4.19, "standard_deviation": 0.45, "sites": 6}, "above_valence_edge_by_site_in_hse06_ev": [1.68, 0.98, 1.96, 1.96, 1.78, 2.14], "above_valence_edge_in_r2scan_ev": {"mean": 1.0, "standard_deviation": 0.37, "sites": 6}, "notes_on_hse06": ["At all 6 sites the spin changes on the atoms beside the Ca, and hardly on the Ca itself."]}, {"charges": "0/−2", "above_valence_edge_in_hse06_ev": {"mean": 1.89, "standard_deviation": 0.33, "sites": 6}, "below_conduction_edge_in_hse06_ev": {"mean": 4.05, "standard_deviation": 0.36, "sites": 6}, "above_valence_edge_by_site_in_hse06_ev": [1.94, 1.27, 2.17, 1.93, 1.87, 2.14], "above_valence_edge_in_r2scan_ev": {"mean": 1.01, "standard_deviation": 0.31, "sites": 6}}], "vertical_levels": [{"from_charge": "−1", "to_charge": "−2", "above_valence_edge_in_hse06_ev": {"mean": 3.72, "standard_deviation": 0.42, "sites": 6}, "below_conduction_edge_in_hse06_ev": {"mean": 2.22, "standard_deviation": 0.47, "sites": 6}, "above_valence_edge_by_site_in_hse06_ev": [3.78, 2.92, 3.75, 3.84, 3.84, 4.18]}, {"from_charge": "−2", "to_charge": "−1", "above_valence_edge_in_hse06_ev": {"mean": 0.53, "standard_deviation": 0.05, "sites": 3}, "below_conduction_edge_in_hse06_ev": {"mean": 5.41, "standard_deviation": 0.14, "sites": 3}, "above_valence_edge_by_site_in_hse06_ev": [null, null, 0.47, 0.56, null, 0.56], "notes_on_hse06": ["At 3 of the 6 sites there is no value, as a carrier lay away from the defect, the orbital nearest the gap wasn't the defect's, the changed state wasn't found on it, or a calculation failed. The mean leaves such sites out."]}], "states_in_hse06": [{"charge": "0", "sites_by_where_its_carriers_lie": {"on or beside the defect": 6}, "sites_where_it_is_the_lowest_of_the_charges_tried_somewhere_in_the_gap": 6, "sites_by_unpaired_electrons": {"0": 6}, "sites_with_a_new_bond_between_anions": {"O–O": 6}, "bonds_of_the_added_Ca": {"O": {"mean_number": 6.8, "mean_length_angstrom": 2.44}}, "formation_energy_in_r2scan_ev": {"mean": 4.88, "standard_deviation": 0.67, "sites": 6}}, {"charge": "−1", "sites_by_where_its_carriers_lie": {"on or beside the defect": 6}, "sites_where_it_is_the_lowest_of_the_charges_tried_somewhere_in_the_gap": 1, "sites_by_unpaired_electrons": {"1": 6}, "sites_by_element_with_most_spin": {"O": 6}, "spin_on_the_added_Ca_where_the_state_has_unpaired_electrons": {"mean": 0.0, "standard_deviation": 0.0, "sites": 6}, "bonds_of_the_added_Ca": {"O": {"mean_number": 6.2, "mean_length_angstrom": 2.37}}, "formation_energy_in_r2scan_ev": {"mean": 5.91, "standard_deviation": 0.71, "sites": 6}}, {"charge": "−2", "sites_where_it_is_the_lowest_of_the_charges_tried_somewhere_in_the_gap": 6, "sites_by_unpaired_electrons": {"0": 6}, "bonds_of_the_added_Ca": {"O": {"mean_number": 6.5, "mean_length_angstrom": 2.4}}, "formation_energy_in_r2scan_ev": {"mean": 6.9, "standard_deviation": 0.87, "sites": 6}}], "film": {"cells": 6, "atoms_in_a_cell": {"Hf": 18, "O": 72, "Si": 18}, "atoms_of_all_its_cells_by_number_of_bonds_in_r2scan": {"Hf": {"5": 20, "6": 59, "7": 25, "8": 4}, "O": {"2": 219, "3": 196, "4": 17}, "Si": {"4": 107, "5": 1}}, "density_in_r2scan_rvv10_g_per_cm3": 5.42, "static_dielectric_constant_in_r2scan": 9.19, "electronic_dielectric_constant_in_r2scan": 3.09, "gap_in_hse06_ev": 5.94, "gap_in_r2scan_ev": 4.77, "cells_found_to_trap_one_hole_stably_with_nothing_added_in_hse06": "6 of 6", "level_of_that_hole_above_valence_edge_in_hse06_ev": {"mean": 0.82, "standard_deviation": 0.19, "sites": 6}, "cells_found_to_trap_one_electron_stably_with_nothing_added_in_hse06": "6 of 6", "level_of_that_electron_above_valence_edge_in_hse06_ev": {"mean": 5.36, "standard_deviation": 0.13, "sites": 6}}, "run_times": ["a batch of r²SCAN relaxations in our DFT code, 91 runs (108 atoms): 13 to 824 s each on 16 vCPUs (AMD EPYC).", "a batch of HSE06 relaxations in our DFT code, 42 runs (108 atoms): 51 to 1,627 s each on 16 vCPUs (AMD EPYC).", "a batch of HSE06 single points in our DFT code, 6 runs (108 atoms): 40 to 357 s each on 16 vCPUs (AMD EPYC)."]}